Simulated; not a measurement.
{"title": "Infrared bands before and after a step. Ligand's removal by a hydrogen atom, on α-cristobalite SiO₂(101) with 4.9 single silanols per nm²: first HfBr₄ binds at O–H and loses Br as HBr; and in this step an H atom takes the grafted group's Br, as HBr", "sort": "ligand's removal by a hydrogen atom", "process": "Steps of this sort occur in a plasma's half-cycle of atomic layer deposition. These molecules and this surface are one of many combinations that were calculated for comparison, and need not be a working process.", "equation": "O–HfBr₃* + H → O–HfBr₂* + HBr", "notation": "A star marks what is bound to the surface. The atoms before a grafted atom count the surface's hydrogens that its ligands have taken, and it may be bonded to more.", "surface": "α-cristobalite SiO₂(101) with 4.9 single silanols per nm², carrying the product of O–H* + HfBr₄ → O–HfBr₃* + HBr. Its Hf atom is bonded to one O and one OH of the face's own", "molecules": ["HfBr₄, hafnium tetrabromide", "H, hydrogen atom", "HBr, hydrogen bromide"], "series": [{"series": "on α-cristobalite SiO₂(101) with 4.9 single silanols per nm²: first MBr₄ binds at O–H and loses Br as HBr; and in this step an H atom takes the grafted group's Br, as HBr", "what_changes": "the central atom M", "here": "Hf"}, {"series": "on α-cristobalite SiO₂(101) with 4.9 single silanols per nm²: first HfL₄ binds at O–H and loses L as HL; and in this step an H atom takes the grafted group's L, as HL", "what_changes": "the ligand L", "here": "Br"}], "method": {"structures": "The slab was cut from the bulk crystal, with two sheets of tetrahedra. Its lowest layers are held at the bulk's places, and their cut bonds are capped with H. Its top was annealed with the learned potential PET-MAD-S 1.6, and r²SCAN+rVV10 then chose among several forms. The cell has r²SCAN+rVV10's own lattice constants. A learned potential (or in a few steps a rule) proposed the step's product, and r²SCAN+rVV10 in our DFT code relaxed it and the surface before the step. Lower forms may exist. The periodic cell is 12.86 by 12.86 Å at 99°, with about 10 Å of vacuum along z. For this record each method relaxed all but the 40 held atoms again, in that same cell, by our quasi-Newton optimiser on VASP's forces, to 0.015 eV/Å unless a doubt says otherwise.", "dft": "Plane-wave PAW DFT in VASP 6.6.1, with a cutoff of 520 eV, the Γ point alone, Gaussian smearing of 0.01 eV, a dipole correction, and no spin unless a note says so. A value is r²SCAN+rVV10's unless it names another method.", "vibrations": "Each method's force constants are from central differences of its forces, at ±0.03 Å, or ±0.015 Å for an H on C, N, O, F or another H. Only the atoms whose positions are listed move: the added and the reacting groups, some other groups whose bond to H the step stretches, shortens or turns, and some of the atoms that hold them. The others are held in place, and atoms that a translation of the slab relates share their constants.", "bands": "A band gathers nearby modes with one assignment, and gives their summed intensity and their mean wavenumber, weighted by the intensities of r²SCAN+rVV10's modes. Another method's modes, and those with every moving H replaced by D, are matched by overlap, and left out where that is poor. Modes under 300 cm⁻¹ aren't given, nor the slab's own, nor most that are dark because like groups move out of phase. A band's coupling is the kinetic energy that the held neighbours would have as free masses, as a share of its own. It's stated from 4%, where the band is less sure, and the band is left out from 8%, or from 30% for a ligand's own motion. Some that are given still lie among the slab's own phonons, and would mix with them.", "assignments": "Our code makes the assignments, by each bond's share of the potential energy and the bends' kinetic energies. Shares are rough for bends, and for bonds in a ring or a bridge, so a name with a share under half is unsure too. “On” lists a group's bonded neighbours, and a dash says nothing of a bond's order. A skeletal bend changes the directions of the named atom's bonds to heavy atoms. Its share is scaled down above 1100 cm⁻¹, where such motion is mostly recoil. A group is called hydrogen-bonded if its H points towards a C, N, O or F within 2.2 Å, and weakly so within 2.6 Å. Those limits are 2.3 and 2.9 Å for a heavier chalcogen or halogen, and 1.8 and 2.05 Å for a hydride. A force constant is the Cartesian one between the bond's two atoms, along the bond, and not a valence one.", "intensities": "An intensity is the usual double-harmonic one, per mole of cells, for only the named directions of the field. The normal one is from the slope of the whole cell's dipole, so it includes the slab's screening, and is that for a field in the vacuum. That slope is found from the forces in fields of ±0.1 V/Å in PBEsol, and otherwise from the displacements. The in-plane one sums both directions, from PBEsol's Born charges by perturbation theory, with no dipole correction. These are rough on so few k-points, and what their sum misses zero by is taken off the slab's own heavy atoms. No in-plane one is given for a structure with spin, a gap under 0.5 eV or Born charges that failed our checks, where a band that looks weak may be strong for a field along the surface.", "anharmonicity": "“With anharmonicity” is an estimate for stretches of H, which takes each bond as a Morse oscillator whose exponent is from DFT's forces at ±0.06 Å, with one exponent for all of a carbon's H. It's rough for hydrogen-bonded groups."}, "known_errors": ["Against 27 measured bands of groups on oxides and nitrides, mostly as powders or films, r²SCAN+rVV10's wavenumbers (with anharmonicity for stretches of H, and otherwise harmonic) are a median 1.5% off, or 27 cm⁻¹, with 11 too high. 25 are within 6%, and the worst is 9% off. Of 24 differences of 20 cm⁻¹ or more between like bands, 19 have the right sign, and their median error is 60%. 2 more measured bands couldn't be matched with a calculated one. 1 hadn't finished, and couldn't turn the verdict. That missed our marks, which were a median of 2.5%, nine in ten within 6%, four signs in five, and differences to 50%.", "Intensities weren't checked on surfaces. In 21 measured bands of 8 small gases, r²SCAN+rVV10's are a median 18% off, and lie between 0.7 and 1.6 times the measured ones, which are themselves unsure by 10 to 20%.", "The former's intensities of over 10 km/mol changed by a median of under 1% (at most 87%).", "The former's intensities of over 10 km/mol changed by a median 3% (at most 25%).", "Wavenumbers are unscaled, and are for this one structure at rest, with its periodic images moving in phase. Overtones, Fermi resonances, line widths, temperature, other conformers and sites, and coupling to groups that are held are all left out."], "before_the_step": {"moving_atoms": "HfSi₄H₃O₄Br₃", "modes_given": "11 of 45", "bands": [{"assignment": "O–H stretch of weakly hydrogen-bonded OH on Si", "at": "O97", "modes": 1, "harmonic_per_cm": {"r²SCAN+rVV10": 3757, "rev-vdW-DF2": 3619, "PBEsol": 3534}, "with_anharmonicity_per_cm": 3562, "harmonic_with_D_per_cm": 2736, "bond_Å": {"r²SCAN+rVV10": 0.964, "rev-vdW-DF2": 0.975, "PBEsol": 0.981}, "force_constant_eV_per_Å2": 48.3, "hydrogen_bond": "2.67 Å from H to Br"}, {"assignment": "O–H stretch of weakly hydrogen-bonded OH on Si", "at": "O106", "modes": 1, "harmonic_per_cm": {"r²SCAN+rVV10": 3627, "rev-vdW-DF2": 3478, "PBEsol": 3428}, "with_anharmonicity_per_cm": 3408, "harmonic_with_D_per_cm": 2642, "bond_Å": {"r²SCAN+rVV10": 0.969, "rev-vdW-DF2": 0.981, "PBEsol": 0.986}, "force_constant_eV_per_Å2": 45.1, "hydrogen_bond": "2.40 Å from H to Br"}, {"assignment": "O–H stretch of hydrogen-bonded OH on Hf and Si", "at": "O105", "modes": 1, "harmonic_per_cm": {"r²SCAN+rVV10": 3511, "rev-vdW-DF2": 3368, "PBEsol": 3237}, "with_anharmonicity_per_cm": 3296, "harmonic_with_D_per_cm": 2557, "normal_intensity_km_per_mol": {"r²SCAN+rVV10": 0.5, "rev-vdW-DF2": 0.8, "PBEsol": 2.1}, "bond_Å": {"r²SCAN+rVV10": 0.979, "rev-vdW-DF2": 0.991, "PBEsol": 0.999}, "force_constant_eV_per_Å2": 42.4, "hydrogen_bond": "2.11 Å from H to O"}, {"assignment": "bend of OH on Hf and Si", "at": "O105", "modes": 1, "harmonic_per_cm": {"r²SCAN+rVV10": 1150, "rev-vdW-DF2": 1129, "PBEsol": 1161}, "harmonic_with_D_per_cm": 873}, {"assignment": "Si–O stretch of O on Hf and Si", "at": "O98", "share_percent": 53, "mixed_with": "Hf–O stretch of O on Hf and Si (27%)", "modes": 1, "harmonic_per_cm": {"r²SCAN+rVV10": 1025, "rev-vdW-DF2": 993, "PBEsol": 1004}, "harmonic_with_D_per_cm": 1026, "in_plane_intensity_km_per_mol": {"PBEsol": 280}, "bond_Å": {"r²SCAN+rVV10": 1.621, "rev-vdW-DF2": 1.632, "PBEsol": 1.63}, "force_constant_eV_per_Å2": 22.9}, {"assignment": "Si–O stretch of OH on Si", "at": "O97 O106", "share_percent": 70, "mixed_with": "motion of the slab's own bonds (20%)", "modes": 2, "harmonic_per_cm": {"r²SCAN+rVV10": 952, "rev-vdW-DF2": 925, "PBEsol": 933}, "range_per_cm": [930, 962], "by_field_per_cm": {"normal": 945, "in_plane": 955}, "harmonic_with_D_per_cm": 931, "bond_Å": {"r²SCAN+rVV10": 1.627, "rev-vdW-DF2": 1.64, "PBEsol": 1.636}, "force_constant_eV_per_Å2": 26.4}, {"assignment": "bend of OH on Si", "at": "O97 O106", "share_percent": 61, "mixed_with": "Si–O stretch of OH on Si (20%); motion of the slab's own bonds (17%)", "coupling_percent": 5, "modes": 2, "harmonic_per_cm": {"r²SCAN+rVV10": 873, "rev-vdW-DF2": 854, "PBEsol": 857}, "range_per_cm": [864, 896], "by_field_per_cm": {"normal": 884, "in_plane": 872}}, {"assignment": "Si–O stretch of OH on Hf and Si", "at": "O105", "coupling_percent": 5, "modes": 1, "harmonic_per_cm": {"r²SCAN+rVV10": 825, "rev-vdW-DF2": 795, "PBEsol": 802}, "harmonic_with_D_per_cm": 808, "normal_intensity_km_per_mol": {"r²SCAN+rVV10": 39, "rev-vdW-DF2": 39, "PBEsol": 35}, "bond_Å": {"r²SCAN+rVV10": 1.677, "rev-vdW-DF2": 1.689, "PBEsol": 1.687}, "force_constant_eV_per_Å2": 18.4}, {"assignment": "torsion of OH on Si", "at": "O106", "modes": 1, "harmonic_per_cm": {"r²SCAN+rVV10": 489, "rev-vdW-DF2": 475, "PBEsol": 512}, "harmonic_with_D_per_cm": 351, "normal_intensity_km_per_mol": {"r²SCAN+rVV10": 0.8, "rev-vdW-DF2": 0.7, "PBEsol": 1.8}}], "strongest_left_out_for_their_coupling": ["torsion of OH on Si", "bend of OH on Hf and Si", "skeletal bend at Hf on three Br and two O", "Hf–O stretch of OH on Hf and Si"], "agreement": "rev-vdW-DF2's wavenumbers lie a mean 3.1% below r²SCAN+rVV10's, and it agrees on the order of 10 of 10 pairs of bands 20 to 200 cm⁻¹ apart. PBEsol's wavenumbers lie a mean 2.5% below r²SCAN+rVV10's, and it agrees on the order of 10 of 10 pairs of bands 20 to 200 cm⁻¹ apart.", "positions_Å": "Si73 4.89 7.49 11.07; Si74 1.26 10.61 11.12; Si81 5.03 12.22 11.45; Si82 1.28 15.48 11.54; O97 5.01 8.37 12.45; O98 1.67 11.22 12.57; H101 4.62 8.06 13.28; H102 4.96 10.44 12.84; O105 4.65 11.37 12.85; O106 0.91 14.85 12.99; H109 1.62 14.66 13.61; Hf112 2.71 11.61 14.13; Br113 0.81 12.04 15.66; Br114 3.58 9.54 15.24; Br115 3.75 13.91 14.44"}, "after_the_step": {"moving_atoms": "HfSi₄H₃O₄Br₂", "modes_given": "11 of 42", "bands": [{"assignment": "O–H stretch of OH on Si", "at": "O97", "modes": 1, "harmonic_per_cm": {"r²SCAN+rVV10": 3817, "rev-vdW-DF2": 3691, "PBEsol": 3704}, "with_anharmonicity_per_cm": 3630, "harmonic_with_D_per_cm": 2780, "bond_Å": {"r²SCAN+rVV10": 0.961, "rev-vdW-DF2": 0.972, "PBEsol": 0.972}, "force_constant_eV_per_Å2": 50.0}, {"assignment": "O–H stretch of weakly hydrogen-bonded OH on Si", "at": "O106", "share_percent": 54, "mixed_with": "O–H stretch of weakly hydrogen-bonded OH on Hf and Si (46%)", "modes": 1, "harmonic_per_cm": {"r²SCAN+rVV10": 3573, "rev-vdW-DF2": 3429}, "with_anharmonicity_per_cm": 3356, "harmonic_with_D_per_cm": 2603, "bond_Å": {"r²SCAN+rVV10": 0.973, "rev-vdW-DF2": 0.984, "PBEsol": 0.989}, "force_constant_eV_per_Å2": 43.8, "hydrogen_bond": "2.42 Å from H to Br"}, {"assignment": "O–H stretch of weakly hydrogen-bonded OH on Hf and Si", "at": "O105", "share_percent": 54, "mixed_with": "O–H stretch of weakly hydrogen-bonded OH on Si (46%)", "modes": 1, "harmonic_per_cm": {"r²SCAN+rVV10": 3570, "rev-vdW-DF2": 3411}, "with_anharmonicity_per_cm": 3354, "harmonic_with_D_per_cm": 2601, "bond_Å": {"r²SCAN+rVV10": 0.976, "rev-vdW-DF2": 0.988, "PBEsol": 0.995}, "force_constant_eV_per_Å2": 43.9, "hydrogen_bond": "2.20 Å from H to O"}, {"assignment": "bend of OH on Hf and Si", "at": "O105", "modes": 1, "harmonic_per_cm": {"r²SCAN+rVV10": 1112, "rev-vdW-DF2": 1086, "PBEsol": 1097}, "harmonic_with_D_per_cm": 849}, {"assignment": "Si–O stretch of O on Hf and Si", "at": "O98", "share_percent": 57, "mixed_with": "Hf–O stretch of O on Hf and Si (22%)", "modes": 1, "harmonic_per_cm": {"r²SCAN+rVV10": 1035, "rev-vdW-DF2": 999, "PBEsol": 1010}, "harmonic_with_D_per_cm": 1039, "bond_Å": {"r²SCAN+rVV10": 1.609, "rev-vdW-DF2": 1.622, "PBEsol": 1.62}, "force_constant_eV_per_Å2": 25.3}, {"assignment": "Si–O stretch of OH on Si", "at": "O106", "share_percent": 48, "mixed_with": "bend of OH on Si (29%); motion of the slab's own bonds (21%)", "modes": 1, "harmonic_per_cm": {"r²SCAN+rVV10": 976, "rev-vdW-DF2": 948, "PBEsol": 954}, "bond_Å": {"r²SCAN+rVV10": 1.619, "rev-vdW-DF2": 1.633, "PBEsol": 1.628}, "force_constant_eV_per_Å2": 27.7}, {"assignment": "bend of OH on Si", "at": "O97 O106", "share_percent": 46, "mixed_with": "Si–O stretch of OH on Si (35%); motion of the slab's own bonds (18%)", "modes": 1, "harmonic_per_cm": {"r²SCAN+rVV10": 924, "rev-vdW-DF2": 903, "PBEsol": 908}}, {"assignment": "Si–O stretch of OH on Si", "at": "O97 O106", "share_percent": 47, "mixed_with": "bend of OH on Si (31%); motion of the slab's own bonds (20%)", "modes": 1, "harmonic_per_cm": {"r²SCAN+rVV10": 923, "rev-vdW-DF2": 896, "PBEsol": 900}, "bond_Å": {"r²SCAN+rVV10": 1.631, "rev-vdW-DF2": 1.645, "PBEsol": 1.642}, "force_constant_eV_per_Å2": 26.1}, {"assignment": "Si–O stretch of OH on Si", "at": "O97", "share_percent": 51, "mixed_with": "bend of OH on Si (27%); motion of the slab's own bonds (21%)", "coupling_percent": 4, "modes": 1, "harmonic_per_cm": {"r²SCAN+rVV10": 885, "rev-vdW-DF2": 852, "PBEsol": 858}, "bond_Å": {"r²SCAN+rVV10": 1.639, "rev-vdW-DF2": 1.653, "PBEsol": 1.651}, "force_constant_eV_per_Å2": 25.1}, {"assignment": "Si–O stretch of OH on Hf and Si", "at": "O105", "coupling_percent": 5, "modes": 1, "harmonic_per_cm": {"r²SCAN+rVV10": 813, "rev-vdW-DF2": 776, "PBEsol": 783}, "harmonic_with_D_per_cm": 798, "bond_Å": {"r²SCAN+rVV10": 1.679, "rev-vdW-DF2": 1.695, "PBEsol": 1.692}, "force_constant_eV_per_Å2": 18.1}, {"assignment": "torsion of OH on Si", "at": "O106", "modes": 1, "harmonic_per_cm": {"r²SCAN+rVV10": 521, "rev-vdW-DF2": 459, "PBEsol": 489}, "harmonic_with_D_per_cm": 375, "normal_intensity_km_per_mol": {"r²SCAN+rVV10": 0.6, "rev-vdW-DF2": 0.9, "PBEsol": 2.0}}], "strongest_left_out_for_their_coupling": ["bend of OH on Hf and Si"], "agreement": "rev-vdW-DF2's wavenumbers lie a mean 4.2% below r²SCAN+rVV10's, and it agrees on the order of 17 of 17 pairs of bands 20 to 200 cm⁻¹ apart. PBEsol's wavenumbers lie a mean 2.9% below r²SCAN+rVV10's, and it agrees on the order of 17 of 17 pairs of bands 20 to 200 cm⁻¹ apart.", "positions_Å": "Si73 4.88 7.48 11.08; Si74 1.25 10.59 11.14; Si81 5.04 12.26 11.45; Si82 1.29 15.49 11.54; O97 4.98 8.32 12.49; O98 1.62 11.16 12.59; H101 4.86 7.84 13.32; H102 4.97 10.49 12.86; O105 4.69 11.42 12.86; O106 0.95 14.87 13.00; H109 1.69 14.64 13.59; Hf112 2.77 11.74 14.05; Br113 1.62 11.04 16.11; Br115 3.82 14.02 14.54"}, "difference_spectrum": {"about": "r²SCAN+rVV10's harmonic spectrum of the moving groups alone, after the step less before, for a field along the normal, with Gaussian lines 20 cm⁻¹ wide at half height. These are its largest peaks above 1070 cm⁻¹ that come from the bands given, each as the km/mol of one line of the same height. A band that only shifts makes a loss beside a gain, though one of the two can be too low or too weak to be listed. Gases aren't included. Nor are any groups that were held, whose intensities can change by as much or more, as an adsorbate screens or turns them.", "peaks": [{"per_cm": 3817, "mostly": "O–H stretch of OH on Si"}, {"per_cm": 3757, "mostly": "O–H stretch of weakly hydrogen-bonded OH on Si"}, {"per_cm": 3627, "mostly": "O–H stretch of weakly hydrogen-bonded OH on Si"}, {"per_cm": 3572, "mostly": "O–H stretch of weakly hydrogen-bonded OH on Si"}, {"per_cm": 1150, "mostly": "bend of OH on Hf and Si"}, {"per_cm": 1112, "mostly": "bend of OH on Hf and Si"}], "held_groups": "By PBEsol's forces in fields of ±0.1 V/Å, and with each bond as a local mode, the held bonds' stretches' summed normal intensity goes from 31 to 32 km/mol for 4 O–H."}, "notes": ["The runs after the step had spin. They started from the moments of our DFT code's search for the lowest electronic state, and r²SCAN+rVV10's held the total moment at 1 μB. No other state was tried in VASP.", "Each run's warm-up is at the atoms' fixed density, where VASP warns that the stress and forces aren't correct. Those forces aren't used."], "run_times": ["r²SCAN+rVV10 relaxation in VASP, after a rough warm-up in PBEsol, 2 runs (114 to 115 atoms): 745 to 1,083 s each on 32 vCPUs (AMD EPYC, Intel Xeon).", "r²SCAN+rVV10 force constants and dipole derivatives by finite differences in VASP, after a rough warm-up in PBEsol, 14 runs (114 to 115 atoms): 1,116 to 14,196 s each on 32 vCPUs (AMD EPYC, Intel Xeon).", "rev-vdW-DF2 relaxation in VASP, after a rough warm-up in PBEsol, 2 runs (114 to 115 atoms): 1,715 to 2,044 s each on 16 vCPUs (AMD EPYC).", "rev-vdW-DF2 force constants and dipole derivatives by finite differences in VASP, after a rough warm-up in PBEsol, 13 runs (114 to 115 atoms): 1,100 to 8,221 s each on 16 vCPUs (AMD EPYC, Intel Xeon).", "PBEsol relaxation in VASP, after a rough warm-up in PBEsol, 2 runs (114 to 115 atoms): 918 to 1,953 s each on 16 vCPUs (AMD EPYC).", "PBEsol force constants and dipole derivatives by finite differences in VASP, after a rough warm-up in PBEsol, 13 runs (114 to 115 atoms): 486 to 7,377 s each on 16 vCPUs (AMD EPYC, Intel Xeon).", "PBEsol Born charges by perturbation theory in VASP, after a rough warm-up in PBEsol (115 atoms): 2,077 s on 16 vCPUs (AMD EPYC).", "PBEsol forces in two fields along the normal in VASP, after a rough warm-up in PBEsol, 2 runs (114 to 115 atoms): 242 to 589 s each on 16 vCPUs (AMD EPYC)."]}